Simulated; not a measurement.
{"formula": "Fe2IrPd", "space_group": "Pmmm", "property": "plasma frequency and Fermi velocity", "method": {"name": "r²SCAN", "program": "The DFT code and BoltzTraP2 26.3.1", "known_error": "In our tests on 28 metals, its plasma frequencies missed the measured ones by 13% in the median and were mostly too high, most of all in the magnets Fe and FeSn, at 1.7 and 2.6 times the measured."}, "notes": ["BoltzTraP2 interpolated the bands from 310 irreducible k-points. The sums over the Fermi surface are at 300 K, without spin–orbit coupling. The plasma frequency is Drude's, unscreened. All electrons are taken to have one mean free path λ, which isn't calculated. Correlations that make electrons heavier are left out.", "These are the figures of the magnetic order that is given, and can change much with that order.", "The remaining notes are on the crystal's structure and ground state.", "r²SCAN puts the magnetic metals Cr, Fe and Co too low in energy beside many of their compounds, so one that has been made can seem unstable, most of all where that element is among its competing phases.", "r²SCAN can give a metal moments that are too large, or that the real one lacks, and can choose the wrong order."], "structure": {"cell": {"a": 2.806, "b": 3.44, "c": 5.619}, "sites": [["Fe", "2q", 0, 0, 0.2393], ["Ir", "1f", 0.5, 0.5, 0], ["Pd", "1h", 0.5, 0.5, 0.5]], "relaxed_in": "r²SCAN", "starting_structure": "a calculated one from the Alexandria database"}, "values": {"plasma_frequency_eV": 3.89, "rms_fermi_velocity_1e5_m_per_s": 3.72, "resistivity_times_mean_free_path_1e-16_ohm_m2": 13.4, "lowest_plasma_frequency_eV": 2.52, "highest_plasma_frequency_eV": 5.67, "resistivity_times_mean_free_path_along_best_axis_1e-16_ohm_m2": 6.54, "resistivity_times_mean_free_path_along_worst_axis_1e-16_ohm_m2": 30.2}, "ground_state": {"method": "r²SCAN", "program": "dft", "energy_above_hull_meV_per_atom": 24, "magnetic_order": "antiferromagnetic"}, "notes_on_the_results": {"notes": ["The plasma frequency is 5.67 eV along b, 2.64 along c and 2.52 along a, with a root mean square of 3.89. On their own k-mesh, these sums have 0.57 states per eV and atom at the Fermi level.", "The resistivity times λ is 6.54 × 10⁻¹⁶ Ω m² along b, 26.2 along c and 30.2 along a, with a harmonic mean of 13.4."]}, "run_times": {"this_property": ["r²SCAN single point with band energies, 3 runs (8 atoms, 810 k-points, spin-polarised): from 22 s (bands at 150 k-points) to 32 s (bands at 320 k-points) on 16 vCPUs (Intel Xeon), summing to 76 s.", "BoltzTraP2, band interpolation and Boltzmann transport, 2 runs (8 atoms, 12 bands): 6 s (310 irreducible k-points) and 7 s (150 irreducible k-points) on 4 vCPUs (Intel Xeon).", "Together these used 21 vCPU-minutes."]}}